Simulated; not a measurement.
{"formula": "Sr3Zn3Al8", "space_group": "Immm", "property": "Bader charges", "method": {"name": "r²SCAN, with Bader's analysis of the density", "program": "our DFT code", "known_error": "In our tests on over 100 crystals, our DFT code's and VASP's mean charges of an element differed by 0.01 e in the median, and by about 0.3 e at most, in perchlorates, where our DFT code's match a calculation with all the electrons."}, "notes": ["Sites are numbered by element in the order of the structure's list, and are given only where an element's atoms differ by 0.05 e or more.", "A Bader charge is not an oxidation state: in a salt it's usually smaller, and in an alloy it also counts how the atoms share the space.", "Our own script averages the atoms' charges, and gives any maximum of the density on a bond between two like atoms of a non-metal or metalloid to those atoms.", "Electrons between the atoms, as in an electride, count as an atom's unless the density has a maximum there."], "structure": {"cell": {"a": 4.512, "b": 10.229, "c": 12.902}, "sites": [["Sr", "2a", 0, 0, 0], ["Sr", "4i", 0, 0, 0.3094], ["Zn", "2d", 0.5, 0, 0.5], ["Zn", "4h", 0, 0.2123, 0.5], ["Al", "8l", 0, 0.2809, 0.1315], ["Al", "8l", 0, 0.3634, 0.3379]], "relaxed_in": "r²SCAN", "starting_structure": "a calculated one from the Alexandria database"}, "values": {"mean_charges_e": {"Sr": 1.26, "Zn": -0.73, "Al": -0.2}, "charges_of_unlike_sites_e": {"Zn1": -0.58, "Zn2": -0.8, "Al1": -0.14, "Al2": -0.26}, "mean_basin_volumes_Å3": {"Sr": 18.8, "Zn": 22.3, "Al": 21.8}}, "ground_state": {"method": "r²SCAN", "program": "our DFT code", "energy_above_hull_meV_per_atom": 119, "magnetic_order": "none"}, "run_times": {"this_property": ["Our DFT code, r²SCAN single point with Bader charges (14 atoms, 288 k-points): 17 s on 16 vCPUs (Intel Xeon)."]}}